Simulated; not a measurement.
{"formula": "Ba6RhPd", "space_group": "P-31c", "property": "Bader charges", "method": {"name": "r²SCAN, with Bader's analysis of the density", "program": "our DFT code", "known_error": "In our tests on over 100 crystals, our DFT code's and VASP's mean charges of an element differed by 0.01 e in the median, and by about 0.3 e at most, in perchlorates, where our DFT code's match a calculation with all the electrons."}, "notes": ["A Bader charge is not an oxidation state: in a salt it's usually smaller, and in an alloy it also counts how the atoms share the space.", "Our own script averages the atoms' charges, and gives any maximum of the density on a bond between two like atoms of a non-metal or metalloid to those atoms.", "The remaining notes are on the crystal's structure and ground state.", "r²SCAN can give a metal moments that are too large, or that the real one lacks, and can choose the wrong order."], "caution": "Some of these results are doubtful; see the notes after them.", "values": {"mean_charges_e": null}, "structure": {"cell": {"a": 7.767, "c": 14.923}, "sites": [["Ba", "12i", 0.0094, 0.3259, 0.1218], ["Rh", "2b", 0, 0, 0], ["Pd", "2c", "1/3", "2/3", 0.25]], "relaxed_in": "r²SCAN", "starting_structure": "a calculated one from the Alexandria database"}, "ground_state": {"method": "r²SCAN", "program": "our DFT code", "energy_above_hull_meV_per_atom": 20, "magnetic_order": "ferromagnetic", "kind_of_order_is_decided_in_this_method": false}, "notes_on_the_results": {"notes": ["A run for this analysis departs from the ground state's: a moment differs by 0.49 μB. So one of the two isn't converged, or they are in different states. For that reason its figures, which follow, don't count as the crystal's values.", "Bader charges, in e, as each element's mean: Ba +0.66, Rh −2.09 and Pd −1.79.", "The density has maxima away from the nuclei, whose 0.10 electrons per formula unit belong to no atom.", "The atoms' regions have mean volumes, in Å³, of: Ba 48.4, Rh 47.9 and Pd 48.5.", "The remaining notes are on the crystal's structure and ground state.", "Another structure of this formula, one from OQMD in space group C2/m, lies 14 meV per atom below the crystal.", "The magnetic order is undecided, since the lowest states are too close to rank with confidence."]}, "run_times": {"this_property": ["Our DFT code, r²SCAN single point with Bader charges, 2 runs (16 atoms, 150 k-points, spin-polarised): 6.0 to 9.7 min each on 16 vCPUs (Intel Xeon)."]}}